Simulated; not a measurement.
{"formula": "MgZnV4O10", "space_group": "Amm2", "property": "lattice thermal conductivity", "of": {"temperature_K": 600}, "method": {"name": "the phonons' Boltzmann equation with three-phonon, four-phonon and isotope scattering but none by spins, and wave-like tunnelling between branches, on forces from r²SCAN+U", "program": "The DFT code, phono3py 4.13 and FourPhonon 1.3, with our own scripts for the force constants", "known_error": "In our test of r²SCAN near 300 K on 7 crystals with such strongly damped phonons, it was typically a factor of 1.4 from the measured value, and mostly too low. None of those was a metal or a magnet, or held hydrogen."}, "notes": ["Mg and Zn are ordered here on sites with like surroundings, over which a real sample may mix them at random. The conductivity is the ordered model's. Scattering by disorder is left out, so the disordered alloy's may be several times lower, above all where it mixes unlike masses.", "The conductivity is a mean over directions, for the perfect lattice as it is at 0 K, whether or not that survives to this temperature.", "The force constants were fitted to the forces in 86 randomly displaced supercells, with Born charges found by perturbation theory with PBEsol+U, on the crystal as relaxed in that, with a U of 2.4 eV on V.", "The forces are those of the antiferromagnetic state that was calculated, at 0 K. Heat that the spins carry is left out, and so is their scattering of phonons. That scattering would lower the lattice's part, above all where the spins are disordered. In our test at 300 K, MnF₂, MnO and MnTe, and NiO and Fe₂O₃ with a U, came out at 0.7 to 1.4 times their measured conductivities, but Cr₂O₃ at 3.4 times.", "The strongest bonds set the cubic forces' share, which says little of a loosely held atom.", "The carriers' medians are weighted by the heat that each mode carries, and that of the free path needn't be the product of the other two. These medians follow whichever modes still carry the heat, so more scattering can raise them.", "Branches are counted from the lowest at each wavevector.", "The phonons' mesh has 390 wavevectors, and a listed mode's share of the heat is that of all its equivalent wavevectors together. The modes nearest Γ also stand for the longer waves that the mesh misses, so their shares, and those of the lowest frequencies, depend on the mesh. The four-phonon rates are sampled at random, so the lifetime and share of a mode that is scattered mostly that way can be far off.", "Tunnelling between branches is in the conductivity, and is left out of the shares of the heat and of the medians.", "An element's sites are numbered in the order in which the structure lists them.", "The heat capacity and the diffusivity too are the vibrations' alone.", "Wavevectors q are in the reciprocal axes of the conventional cell.", "The remaining notes are on the crystal's structure and ground state.", "r²SCAN+U can choose the wrong magnetic order, or give one to a crystal that really has none.", "A U can give moments to a compound with one d electron that really has none, as it does the metal SrVO₃, and VO₂, whose ions really pair."], "caution": "Some of these results are doubtful; see the notes after them.", "values": {"conductivity_W_per_m_K": 2.3, "conductivity_by_axis_W_per_m_K": {"a": 2.1, "b": 3.0, "c": 1.7}, "isotopically_pure_conductivity_W_per_m_K": 2.3, "conductivity_in_100_nm_grains_W_per_m_K": 2.1, "conductivity_by_axis_within_one_100_nm_grain_W_per_m_K": {"a": 1.9, "b": 2.7, "c": 1.5}, "frequency_below_which_heat_is_carried_in_100_nm_grains_cm-1": {"50%": 92, "90%": 631}, "percent_of_heat_by_the_lowest_three_branches_in_100_nm_grains": 47, "lattice_thermal_diffusivity_mm2_per_s": 0.77, "isochoric_heat_capacity_MJ_per_m3_K": 2.97, "heat_carriers": {"median_free_path_nm": 5.3, "median_speed_km_per_s": 3.2, "median_lifetime_ps": 1.7, "percent_of_heat_capacity_that_carries_half_the_heat": 0.86}, "frequency_below_which_heat_is_carried_cm-1": {"50%": 68, "90%": 600}, "percent_of_heat_by_frequency_cm-1": {"0 to 100": 59, "100 to 200": 9, "200 to 300": 5, "300 to 400": 5, "400 to 500": 5, "500 to 600": 6, "600 to 700": 8, "over 700": 2}, "percent_of_heat_by_branch": {"1": 22, "2": 21, "3": 10, "4": 4, "5": 4, "6": 2, "7 to 48": 37}, "modes_that_carry_the_most_heat": [{"branch": 2, "at": "q = (0, 1/13, 0)", "equivalent_wavevectors": 2, "frequency_cm-1": 32, "speed_km_per_s": 4.3, "lifetime_ps": 23, "percent_of_heat": 4.4}, {"branch": 2, "at": "q = (1/3, 0, 1/5)", "equivalent_wavevectors": 4, "frequency_cm-1": 46, "speed_km_per_s": 4.0, "lifetime_ps": 9.3, "percent_of_heat": 3.8}, {"branch": 2, "at": "q = (1/3, 0, 0)", "equivalent_wavevectors": 2, "frequency_cm-1": 45, "speed_km_per_s": 4.3, "lifetime_ps": 12, "percent_of_heat": 3.6}, {"branch": 3, "at": "q = (0, 0, 1/5)", "equivalent_wavevectors": 2, "frequency_cm-1": 44, "speed_km_per_s": 6.5, "lifetime_ps": 7.8, "percent_of_heat": 3.1}, {"branch": 3, "at": "q = (0, 1/13, 0)", "equivalent_wavevectors": 2, "frequency_cm-1": 50, "speed_km_per_s": 6.6, "lifetime_ps": 6.3, "percent_of_heat": 2.9}, {"branch": 1, "at": "q = (0, 1/13, 1/5)", "equivalent_wavevectors": 4, "frequency_cm-1": 33, "speed_km_per_s": 3.6, "lifetime_ps": 12, "percent_of_heat": 2.7}, {"branch": 1, "at": "q = (0, 1/13, 2/5)", "equivalent_wavevectors": 4, "frequency_cm-1": 47, "speed_km_per_s": 4.1, "lifetime_ps": 9.0, "percent_of_heat": 2.4}, {"branch": 2, "at": "q = (0, 1/13, 1/5)", "equivalent_wavevectors": 4, "frequency_cm-1": 39, "speed_km_per_s": 4.0, "lifetime_ps": 7.1, "percent_of_heat": 2.1}], "heat_capacity_weighted_anharmonic_linewidth_percent_of_frequency": 7.4, "that_linewidth_without_four_phonon_scattering_percent": 4.4, "cubic_forces_at_classical_thermal_displacements_percent_of_harmonic": 22, "four_phonon_percent_of_heat_carrying_phonons_scattering": 34, "tunnelling_percent_of_conductivity": 31}, "structure": {"cell": {"a": 11.125, "b": 3.639, "c": 10.029}, "sites": [["Mg", "2a", 0, 0, 0], ["Zn", "2b", 0.5, 0, 0.2128], ["V", "4c", 0.1513, 0, 0.3089], ["V", "4c", 0.3466, 0, 0.9071], ["O", "2a", 0, 0, 0.4112], ["O", "2b", 0.5, 0, 0.8049], ["O", "4c", 0.1221, 0, 0.1503], ["O", "4c", 0.1723, 0, 0.8748], ["O", "4c", 0.3243, 0, 0.3437], ["O", "4c", 0.3781, 0, 0.0654]], "relaxed_in": "r²SCAN+U (U = 1 eV on V)", "starting_structure": "a calculated one from the Materials Project"}, "ground_state": {"method": "r²SCAN+U", "program": "dft", "energy_above_hull_meV_per_atom": 25, "magnetic_order": "antiferromagnetic"}, "notes_on_the_results": {"notes": ["The conductivity would be 53% higher without four-phonon scattering, and unchanged in the relaxation-time approximation.", "Our own correction for the longest sound waves, which phono3py's mesh samples poorly, gives 9% of the conductivity.", "The grains' walls are taken to scatter every phonon. The conductivity in grains includes 0.72 W/(m K) of tunnelling, which was calculated again with the walls' scattering added to the modes' widths. The values by axis within one grain include tunnelling.", "Tunnelling isn't calculated again for the mean values without four-phonon scattering and with one isotope of each element, but is held at 0.72 W/(m K).", "By the fitted force constants, the lowest optical mode at Γ is 93 cm⁻¹, moving the atoms mostly along c, with 41% of its kinetic energy on V (25% on V1 and 15% on V2), 31% on O and 20% on Zn; and the lowest mode of the waves that double the cell, at q = (1/2, 0, 0), is 46 cm⁻¹, moving the atoms mostly along c, with 41% of its kinetic energy on V (36% on V2), 32% on O (11% on O6 and 10% on O5) and 26% on Zn. A mode can be low because its atoms are heavy, so these shares needn't show which atom is held most loosely.", "At 600 K its phonons are strongly damped. Heat then also shifts their frequencies, which is left out, and can change the value by a third or more.", "A separate calculation of its harmonic spectrum, by frozen waves, found no imaginary mode at its own wavevectors.", "The remaining notes are on the crystal's structure and ground state.", "Learned potentials relaxed some other structures of this formula and put them higher, and DFT didn't calculate them, so one may still be lower."]}, "run_times": {"this_property": ["Drawing of randomly displaced supercells: 2 s on 4 vCPUs (AMD EPYC).", "r²SCAN+U single point, 90 runs (spin-polarised): from 15 s (48 atoms, 12 k-points) to 1.7 min (80 atoms, 20 k-points) on 16 vCPUs (AMD EPYC), summing to 63 min.", "PBEsol+U single point, 4 runs (16 atoms, spin-polarised): from 10 s (24 k-points, light settings) to 16 s (48 k-points) on 4 vCPUs (AMD EPYC), summing to 48 s.", "PBEsol+U single point (16 atoms, 192 k-points, spin-polarised): 17 s on 16 vCPUs (AMD EPYC).", "PBEsol+U search for the lowest filling of the orbitals, 2 runs (16 atoms, 12 k-points, spin-polarised, light settings): 8 to 9 s each on 4 vCPUs (AMD EPYC).", "PBEsol+U relaxation (16 atoms, 48 k-points, spin-polarised, 5 steps): 11 s on 16 vCPUs (AMD EPYC).", "PBEsol+U single point with band energies, 3 runs (16 atoms, 192 k-points, spin-polarised): from 15 s (bands at 15 k-points) to 31 s (bands at 106 k-points) on 16 vCPUs (AMD EPYC), summing to 64 s.", "PBEsol+U DFPT permittivity and Born charges with their ground state (16 atoms, 80 k-points, further k-points of its own for the field's response, spin-polarised): 43 s on 16 vCPUs (AMD EPYC).", "phono3py and FourPhonon, phonon Boltzmann transport with three-phonon scattering and randomly sampled four-phonon processes, after a fit of force constants to given forces (16 atoms, 390 three-phonon q-points): 3.5 min on 16 vCPUs (Intel Xeon).", "Together these used 18 vCPU-hours."]}}